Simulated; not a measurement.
{"formula": "Ni2Pd3Cu", "space_group": "P4/mmm", "property": "electric field gradients and quadrupole couplings", "method": {"name": "r²SCAN", "program": "our DFT code", "known_error": "In our tests on 74 crystals, none a known magnet or with a U, 83 quadrupole couplings lay typically 10% from the measured ones, but small ones can be far off, and in four salts with nearly degenerate d orbitals Fe's Mössbauer splittings were mostly 1.6 to 3 times too large."}, "notes": ["The gradients are for atoms at rest. Vzz is the tensor's principal value of largest size. A coupling is the size of eQVzz/h, for the isotope's tabulated quadrupole moment Q (Stone, IAEA, INDC(NDS)-0833, 2021). A site's number counts its element's sites in the structure's order.", "The gradient at Ni is less sure than the known error says. In our repeats of gradients over 0.3 × 10²¹ V/m² that passed our other checks, our DFT code's and VASP's sizes differed by over a quarter at 17 of 48 sites of Ni and 12 of 44 of Ir, against 4% of all others.", "The gradients are those of the magnetic state, whose order, uneven filling of the orbitals or slight distortion can give a site a gradient or an asymmetry that the structure's symmetry forbids. Where it makes a site's atoms differ, the largest is given. An NQR line leaves out the hyperfine field of that order, which would split it.", "The remaining notes are on the crystal's structure and ground state.", "r²SCAN can give a metal moments that are too large, or that the real one lacks, and can choose the wrong order."], "caution": "Some of these results are doubtful; see the notes after them.", "structure": {"cell": {"a": 2.723, "c": 10.551}, "sites": [["Ni", "2g", 0, 0, 0.1666], ["Pd", "1c", 0.5, 0.5, 0], ["Pd", "2h", 0.5, 0.5, 0.3304], ["Cu", "1b", 0, 0, 0.5]], "relaxed_in": "r²SCAN", "starting_structure": "a calculated one from the Alexandria database"}, "values": {"sites": {"Ni": {"Vzz_1e21_V_per_m2": 4.13, "asymmetry": 0.0, "isotope": "61Ni", "quadrupole_coupling_size_MHz": 16.2, "highest_NQR_line_MHz": 8.09}, "Pd1": {"Vzz_1e21_V_per_m2": 0.95, "asymmetry": 0.0, "isotope": "105Pd", "quadrupole_coupling_size_MHz": 15.2, "highest_NQR_line_MHz": 4.56}, "Pd2": {"Vzz_1e21_V_per_m2": 2.05, "asymmetry": 0.0, "isotope": "105Pd", "quadrupole_coupling_size_MHz": 32.8, "highest_NQR_line_MHz": 9.83}, "Cu": {"Vzz_1e21_V_per_m2": -0.65, "asymmetry": 0.0, "Vzz_axis": "along c", "isotope": "63Cu", "quadrupole_coupling_size_MHz": 3.45, "highest_NQR_line_MHz": 1.72}}}, "ground_state": {"method": "r²SCAN", "program": "our DFT code", "energy_above_hull_meV_per_atom": 43, "magnetic_order": "ferromagnetic", "kind_of_order_is_decided_in_this_method": false}, "notes_on_the_results": {"notes": ["By Löwdin's projections, Cu's d orbitals hold 9.77 electrons, and dxy + dx²−y² − (dxz + dyz)/2 − dz² is +0.01, with z along the axis of Vzz. These counts move charge from anions to cations, so they compare only between sites with like neighbours, and to about 0.03 electron. A positive imbalance makes Vzz more positive, but uneven p orbitals, which aren't counted, often outweigh it.", "The gradient at Pd1 and Pd2 is what is left of large parts that cancel. In our repeats of gradients over 0.3 × 10²¹ V/m² that passed our other checks, our DFT code's and VASP's sizes differed by over a quarter at 3 of 36 sites of Pd and 12 of 55 of Pt.", "At Ni, Pd1 and Pd2, a coarser mesh of k-points may change the gradient by up to a quarter, or by 0.04 × 10²¹ V/m² where it is small.", "The remaining notes are on the crystal's structure and ground state.", "The magnetic order is undecided, since the lowest states are too close to rank with confidence."]}, "run_times": {"this_property": ["Our DFT code, r²SCAN single point with electric field gradients, 2 runs (6 atoms, spin-polarised): 42 s (2,312 k-points) and 60 s (5,000 k-points) on 16 vCPUs (AMD EPYC).", "Our DFT code, r²SCAN single point (6 atoms, 1,296 k-points, spin-polarised): 89 s on 4 vCPUs (AMD EPYC).", "Together these used 33 vCPU-minutes."]}}